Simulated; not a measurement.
{"formula": "TaW2", "space_group": "I4/mmm", "property": "Bader charges", "method": {"name": "r²SCAN, with Bader's analysis of the density", "program": "our DFT code", "known_error": "In our tests on over 100 crystals, our DFT code's and VASP's mean charges of an element differed by 0.01 e in the median, and by about 0.3 e at most, in perchlorates, where our DFT code's match a calculation with all the electrons."}, "notes": ["A Bader charge is not an oxidation state: in a salt it's usually smaller, and in an alloy it also counts how the atoms share the space.", "Our own script averages the atoms' charges, and gives any maximum of the density on a bond between two like atoms of a non-metal or metalloid to those atoms.", "Electrons between the atoms, as in an electride, count as an atom's unless the density has a maximum there.", "The values leave out spin–orbit coupling."], "structure": {"cell": {"a": 3.199, "c": 9.661}, "sites": [["Ta", "2a", 0, 0, 0], ["W", "4e", 0, 0, 0.3293]], "relaxed_in": "r²SCAN", "starting_structure": "a calculated one from the Open Quantum Materials Database"}, "values": {"mean_charges_e": {"Ta": 0.73, "W": -0.37}, "mean_basin_volumes_Å3": {"Ta": 14.5, "W": 17.4}}, "ground_state": {"method": "r²SCAN", "program": "our DFT code", "energy_above_hull_meV_per_atom": 0, "magnetic_order": "none"}, "run_times": {"this_property": ["Our DFT code, r²SCAN single point with Bader charges (3 atoms, 4,608 k-points): 14 s on 4 vCPUs (AMD EPYC)."]}}